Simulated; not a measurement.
{"formula": "Ni3Pt5", "space_group": "P4/mmm", "property": "band gap", "method": {"name": "HSE06, without phonons or spin–orbit coupling", "program": "dft", "known_error": "In our tests HSE06 closed several narrow gaps, of up to 0.3 eV, and an optical one of 0.75 eV. A zero can also be false where the real crystal has a lower symmetry."}, "notes": ["The remaining notes are on the crystal's structure and ground state.", "r²SCAN can give a metal moments that are too large, or that the real one lacks, and can choose the wrong order."], "structure": {"cell": {"a": 2.731, "c": 14.679}, "sites": [["Ni", "1a", 0, 0, 0], ["Ni", "2h", 0.5, 0.5, 0.3791], ["Pt", "1b", 0, 0, 0.5], ["Pt", "2g", 0, 0, 0.2606], ["Pt", "2h", 0.5, 0.5, 0.1187]], "relaxed_in": "r²SCAN", "starting_structure": "a calculated one from the Alexandria database"}, "values": {"band_gap_eV": 0.0}, "ground_state": {"method": "r²SCAN", "program": "dft", "energy_above_hull_meV_per_atom": 1, "band_gap_eV": 0.0, "band_gap_with_spin_orbit_eV": 0.0, "magnetic_order": "ferromagnetic"}, "notes_on_the_results": {"notes": ["Neither spin has a gap at the Fermi level in HSE06."]}, "run_times": {"this_property": ["HSE06 single point with band energies (8 atoms, 162 k-points, bands at 10 k-points, spin-polarised): 5.7 min on 16 vCPUs (AMD EPYC).", "HSE06 single point (8 atoms, 162 k-points, spin-polarised): 2.3 min on 16 vCPUs (AMD EPYC).", "Together these used 2.1 vCPU-hours."]}}